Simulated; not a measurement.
{"formula": "CaMgSi2O6", "space_group": "C2/c", "property": "point defect", "of": {"defect": "Ca vacancy"}, "method": {"name": "HSE06 supercell at one k-point, with the atoms held where r²SCAN left them after a search in PBEsol, and corrected for its size", "program": "VASP 6.6.1, with our DFT code for the band gap and the permittivities, and pydefect 0.10.1 for the correction", "known_error": "This sort of defect wasn't checked systematically, but donors' levels deeper than 0.1 eV were 0.3 eV from measured ones on average, and anion vacancies' 0.5 eV; it binds localised holes less deeply than our study in r²SCAN, by up to 2 eV in the widest gaps."}, "notes": ["Charges from +4 to −2 were calculated, in a supercell of 80 atoms whose images lie 9.8 Å apart. There, at one mean-value k-point, away from Γ, VASP relaxed 52 defect structures with PBEsol, and then, with r²SCAN, the best at each charge that the defect held. A relaxation stops, often at its first step in the second functional, once it is predicted to gain under 4 meV more in the first or 8 meV in the second, and that gain is counted. One that runs out of steps may have up to 50 meV left. The size correction (after Kumagai and Oba) uses a static permittivity of 7.3 to 9.5 by axis.", "VASP then ran HSE06 on six of the defect's structures and on the perfect cell, with the atoms held. Those are the states that were stable in r²SCAN or might become so, and the hybrid hasn't tested any other charge. The valence-band top is the perfect cell's highest level, moved by r²SCAN's step from its k-point to the true top, and the gap of 7.0 eV is HSE06's by our DFT code.", "At a charge of 0 or above, the vacancy's holes can bond the anions around it in many ways. So further starting structures brought those anions together, or moved one towards the empty site. The most promising new structures, if any, were also relaxed in r²SCAN, and count where it finds them clearly lower. A still lower one isn't ruled out.", "Only the nearest neighbours are listed, so longer bonds may be left out.", "The remaining notes are on the crystal's structure and ground state.", "The gap in r²SCAN is typically 20 to 30% too narrow, by our tests."], "caution": "Some of these results are doubtful; see the notes after them.", "values": {"host_band_gap_eV": 7.01, "stable_charges": null, "transition_levels": [{"charges": "+3/+1", "above_valence_band_eV": null, "below_conduction_band_eV": null}, {"charges": "+1/-1", "above_valence_band_eV": null, "below_conduction_band_eV": null}, {"charges": "-1/-2", "above_valence_band_eV": 1.53, "below_conduction_band_eV": 5.48}]}, "structure": {"cell": {"a": 9.759, "b": 8.907, "c": 5.26, "beta": 105.98}, "sites": [["Ca", "4e", 0, 0.1993, 0.25], ["Mg", "4e", 0, 0.5913, 0.25], ["Si", "8f", 0.2136, 0.0935, 0.7691], ["O", "8f", 0.1157, 0.4123, 0.1425], ["O", "8f", 0.1382, 0.2505, 0.6798], ["O", "8f", 0.1494, 0.0174, 0.0028]], "relaxed_in": "r²SCAN", "starting_structure": "a measured one from the Crystallography Open Database"}, "ground_state": {"method": "r²SCAN", "program": "our DFT code", "energy_above_hull_meV_per_atom": 0, "magnetic_order": "none"}, "notes_on_the_results": {"notes": ["As the Fermi level rises through the gap, the defect's charge seems to go from +3 to +1, then −1, then −2. (+3/+1) isn't settled, and came out 0.68 eV above the valence-band top and 6.33 eV below the conduction-band bottom. It takes more than one electron at once, but there the charge +2 lies 0.06 eV higher, so near that a negative U isn't shown. (+1/−1) isn't settled: at a charge of 0, a further hole may well be held like the one before it, but this method can't show by how much. Whatever that state's energy, the charges +1 and −1 cross 0.93 eV above the valence-band top and 6.08 eV below the conduction-band bottom, so the acceptor level is at least that deep. The charge of +1 may not be stable at all, since the state at a charge of 0 may lie lower. (−1/−2) lies 1.53 eV above the valence-band top and 5.48 eV below the conduction-band bottom.", "Counting from the valence-band top, the study from r²SCAN's energies, in the same gap, has (+3/−1) unsettled at 0.59 eV; (−1/−2) at 2.52 eV. That study's energy at a charge of −1 isn't plain r²SCAN's, whose self-interaction tends to spread a carrier. The trapped hole's energy is taken from its orbital, as calculated in the same structure without that carrier. Not all of that study's levels are settled.", "At a charge of −2, its 8 nearest O (at first 2.34 to 2.74 Å away) move by up to 0.2 Å outwards. At a charge of −1, with one unpaired electron and 80% of the atoms' spin on one O, its 8 nearest O (at first 2.34 to 2.74 Å away) move by up to 0.2 Å outwards. At a charge of +1, with one unpaired electron and 80% of the atoms' spin on one O, one O atom nearby moves 2.5 Å, into the empty site, and then has 1 O at 1.41 Å. At a charge of +3, with one unpaired electron and 77% of the atoms' spin on two O, one O atom nearby moves 2.4 Å, into the empty site, and then has 1 O at 1.19 Å, while one other O atom moves 1.7 Å towards the site.", "At a charge of +3, HSE06 leaves a force of 2.4 eV/Å, net of any in the perfect cell, on an atom, so that state might gain up to some tenths of an eV by relaxing. With self-interaction taken out, the study in r²SCAN traps a hole 2.52 eV from the valence-band top, at a charge of −1. Methods can differ by half an eV or more on such a carrier, even on one structure.", "HSE06 often makes so wide a gap too narrow, by a few tenths of an eV or, in the widest, by over 2 eV, so levels may lie further from one edge or both than is given, and one just inside the true gap may be missed.", "The remaining notes are on the crystal's structure and ground state.", "Learned potentials relaxed some other structures of this formula and put them higher, and DFT didn't calculate them, so one may still be lower."]}, "run_times": {"this_property": ["Our DFT code, r²SCAN single point (20 atoms, 45 k-points): 6 s on 4 vCPUs (AMD EPYC).", "Our DFT code, HSE06 single point (20 atoms, 30 k-points): 35 s on 16 vCPUs (AMD EPYC).", "Our DFT code, r²SCAN single point with band energies (20 atoms, 90 k-points, bands at 4 k-points): 21 s on 4 vCPUs (AMD EPYC).", "Our DFT code, r²SCAN DFPT Γ-point phonons, permittivity and Born charges with their ground state (20 atoms, 45 k-points, further k-points of its own for the field's response): 82 s on 16 vCPUs (Intel Xeon).", "pydefect, finite-size charge corrections, 60 runs: 2 to 5 s each on 4 vCPUs (AMD EPYC), summing to 2.5 min.", "Its runs, timed or not, include those on the perfect crystal, and the semilocal search for the defect's structures."]}}